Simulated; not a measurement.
{"formula": "TlSrPuBr6", "space_group": "P-31c", "property": "orbital make-up of the electronic states", "method": {"name": "r²SCAN+U (U = 1 eV on Pu), with Löwdin's projections of the states", "program": "dft", "known_error": "We haven't tested it with a U on an f shell, and without a U another choice of orbitals often changes a share by 10 to 60% of itself, and typically moves a centre by 0.1 eV, or by 0.3 for an early metal's d and 0.7 for a metal's p."}, "notes": ["The DFT code projects the states on free atoms' orbitals, made orthogonal by Löwdin's method, and our own script averages over energy, so counts and shares are approximate.", "A shell's centre is the mean energy of the middle 80% of its filled states, over all its element's atoms, and its marks are the means around their 10% and 90% points. Its count includes its share of the bonds, so a formally empty shell has one too.", "Energies are from the valence-band top, and states are counted down to −12 eV, or −17 for Tl 6s, Tl 6p, Pu 6d and Br 4p. A shell may have gaps between its marks, so its centre is a mean and needn't be a level. Weight in a distant band can pull a mark far out, and the centre too.", "The U lowers the filled states of the shell that it acts on and raises the empty ones, so these figures depend on its size.", "In reality the 5f states of Pu are much changed by spin–orbit coupling and by correlation, which are left out, so their figures are only a rough guide.", "The shares of the highest filled and the lowest empty state are means over any states that are degenerate with them. Those within 0.3 eV can differ, since a flatter band nearby can outweigh that state.", "The rest of the states lies in shells that aren't named, such as most elements' outer s, or in no orbital, as between the atoms. Most metals' empty p shells aren't projected on, so their neighbours' counts and shares take in part of that weight.", "The empty d shell of Sr is projected on for the shares, and not for the counts.", "The d shells of Sr and Pu are wide enough to take in part of the neighbours' states, so their weight in the filled states can be too high.", "These states are calculated without spin–orbit coupling, which would split Br 4p and Tl 6p.", "The remaining notes are on the crystal's structure and ground state.", "With spin–orbit coupling a gap in r²SCAN+U is usually too narrow, so it needn't be nearer the real one than the gap without.", "r²SCAN+U can choose the wrong magnetic order, or give one to a crystal that really has none."], "caution": "The crystal's structure or ground state is in some doubt; see the notes after the results.", "structure": {"cell": {"a": 7.758, "c": 13.765}, "sites": [["Tl", "2b", 0, 0, 0], ["Sr", "2c", "1/3", "2/3", 0.25], ["Pu", "2d", "2/3", "1/3", 0.25], ["Br", "12i", 0.0157, 0.371, 0.6308]], "relaxed_in": "r²SCAN+U (U = 1 eV on Pu)", "starting_structure": "a calculated one from the Alexandria database"}, "values": {"filled_shells": {"Tl 6s": {"electrons_per_atom": 2.0, "centre_eV": -3.75, "lower_mark_eV": -4.6, "upper_mark_eV": -0.9}, "Tl 6p": {"electrons_per_atom": 0.7, "centre_eV": null, "lower_mark_eV": null, "upper_mark_eV": -1.6}, "Pu 6d": {"electrons_per_atom": 1.9, "centre_eV": null, "lower_mark_eV": null, "upper_mark_eV": -1.8}, "Pu 5f": {"electrons_per_atom": 5.2, "centre_eV": -0.56, "lower_mark_eV": -1.9, "upper_mark_eV": 0.0}, "Br 4p": {"electrons_per_atom": 5.5, "centre_eV": -1.95, "lower_mark_eV": -2.8, "upper_mark_eV": -1.1}}, "shares_within_0.3_eV_of_the_valence_band_top_percent": {"Pu 5f": 87, "Br 4p": 11, "the rest": 1}, "shares_within_0.3_eV_of_the_conduction_band_bottom_percent": {"Pu 5f": 92, "Br 4p": 6, "the rest": 1}, "shares_of_the_highest_filled_state_percent": {"Pu 5f": 96, "Br 4p": 3}, "shares_of_the_lowest_empty_state_percent": {"Pu 5f": 93, "Br 4p": 4, "Sr 4d": 1, "Tl 6p": 1, "the rest": 1}, "other_spins_edge_below_the_valence_band_top_eV": 0.48, "other_spins_edge_above_the_conduction_band_bottom_eV": 1.68, "top_and_bottom_have_opposite_spins": false}, "ground_state": {"method": "r²SCAN+U", "program": "dft", "energy_above_hull_meV_per_atom": 29, "magnetic_order": "ferromagnetic", "kind_of_order_is_decided_in_this_method": false}, "notes_on_the_results": {"notes": ["Part of Tl 6p lies far down, among the s bands, which pull its lower mark down to −14.0 eV, and can pull its centre too, which comes out at −4.21 eV, so neither is given as a value.", "Part of Pu 6d lies far down, among the s bands, which pull its lower mark down to −14.1 eV, and can pull its centre too, which comes out at −4.52 eV, so neither is given as a value.", "The remaining notes are on the crystal's structure and ground state.", "The ground state's moments on plutonium are the spins alone, without the orbital moments that spin–orbit coupling brings. The real moments on plutonium, and their order, may be quite different, or they may vanish.", "The magnetic order is undecided, since the lowest states are too close to rank with confidence. The spins lie 7.7 Å or more apart and hardly couple, so they would be paramagnetic at all but the lowest temperatures.", "An order of the f orbitals strains the crystal by up to 0.3% and shifts atoms by up to 0.02 Å, which is averaged out in the structure that is given.", "The electrons with a U may settle in several states, and this is the lowest that a search found in this cell."]}, "run_times": {"this_property": ["r²SCAN+U single point with density of states, 2 runs (18 atoms, 48 k-points, 324-point k-mesh for the density of states, spin-polarised): 3.4 to 4.1 min each on 16 vCPUs (Intel Xeon).", "Of these, the runs added for the analysis of the shells (methods run: r²SCAN+U) used 54 vCPU-minutes.", "Of these, the runs added for the analysis of the band edges (methods run: r²SCAN+U) used 65 vCPU-minutes.", "A calculation may also rest on runs that weren't added for it."]}}